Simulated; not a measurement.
{"step": "CO* → C* + O*", "covered_by": "CO*, 12 in the cell, or 8.9 a nm²", "face": "Ru(10-15)", "about": "Part of a network of reactions for the thermal atomic layer deposition of Ru on itself. The slab was cut from the crystal at rev-vdW-DF2's lattice (a = 2.711, c = 4.276 Å), and is 7.2 Å thick, with its lowest 50% of atoms held. It has narrow (0001) terraces, between steps of both close-packed sorts. In rev-vdW-DF2's tests of this slab with Cl, CO and an adatom, a finer k-mesh than the energies' moved an energy of adsorption by up to 0.01 eV (0.6%), a wider cell (where the site was the same) by 0.01 eV (0.6%), and more held layers by 0.13 eV (7.0%), where the percentages are of those energies' mean size.", "method": "Plane-wave PAW DFT in our DFT code. rev-vdW-DF2 made the structures and vibrations, from starts that learned potentials proposed, and r²SCAN+rVV10, optB88-vdW and RPBE are single points on those structures. optB88-vdW is close kin to rev-vdW-DF2, so their agreement shows little. RPBE has no dispersion, so it binds large fragments too weakly, to the slab and to each other. A star marks what is adsorbed. Energies are electronic, with no zero-point energy unless they say so. PET-MAD ran with D3 dispersion. The slab is Ru80, with its lowest 40 atoms held, in a cell of 1.35 nm² by 22.5 Å, with a dipole correction. Its k-mesh is 2×2 shifted for structures and 3×3 for energies, which are extrapolated from a Gaussian smearing of 0.2 eV. Each energy had a search for lower electronic states. rev-vdW-DF2's also tested for a magnet, and the other methods have spin only where it found one. In a bond or a structure the slab's atoms are marked (s) and the layer's (l), and z is from the slab's highest atom under the layer alone. Atoms count as bonded within 1.22 times the sum of their covalent radii plus 0.1 Å, and hollows of different stacking aren't told apart. Wavenumbers are with the slab held still, so by the reduced mass the stretch of a bond to one of its atoms is too low, by up to about half where that atom is much the lighter. The layer is held still too, so the stretch of a heavy atom's bond to one of its light atoms can be several times too low. The layer's copies are spectators, and whatever the equation names is added to them. Every structure has that same count, which stay whole on the slab but are arranged anew, and its energy is taken against the layer alone, as its own search arranged it, which needn't be the lowest way. What is added can squeeze the spectators into the rest of a small cell, which can cost more than on a wide face at this coverage. Only a metal atom that is added, bare or in a complex, may bond to spectators, and not if one of its ligands is their like. Any other bond to one counts as another species, and so as another step. Whether such a layer would form, or last at a process's temperature, isn't tested here. Each reactant and product is at its lowest found, in a cell of its own with the whole layer.", "the_layer_alone_in_rev-vdW-DF2": {"copies_by_their_bonds": {"C to 2 Ru": 8, "C to 1 Ru": 4}}, "search": "The learned potential PET-MAD began 18 scans and 40 guesses with the bonds half made, tried tops in 64 further arrangements of the spectators, and refined the lowest. DFT tried 4 of its lowest paths, and a lower one may exist. Moves between sites, of the spectators too, are taken to be faster than the step.", "known_errors": ["Against 15 barriers of small molecules on Ru, Rh, Ir and NiAl, derived from measurements (three are those of functionals that match molecular beams, one of them RPBE), the mean absolute error was 0.41 eV (46% of the mean size) in rev-vdW-DF2, 0.50 (55%) in r²SCAN+rVV10, 0.35 (39%) in optB88-vdW and 0.16 (18%) in RPBE. On average rev-vdW-DF2 put the 7 from the gas 0.56 eV (77%) too low, the 5 splittings on the surface 0.29 eV (31%) too low and the 3 recombinations 0.28 eV (22%) too high. In rev-vdW-DF2, 29 differences between them of over 0.2 eV (0.87 on average) were 58% off, and 86% had the right sign. So rev-vdW-DF2 missed our pass mark (0.2 eV and 25%, with differences under 50% off and 85% right in sign). RPBE met it. Trends between faces are barely tested. No measured case had a halogen, a precursor or a large ligand, or was on Mo or a silicide.", "That check is of clean faces. Among spectators only two values were checked, water's binding among O on Ru and CO's barrier to burning among O on Rh (with 0.44 of a layer, against the measured 0.5), and the mean absolute error was 0.18 eV (20% of the mean size) in rev-vdW-DF2, 0.33 (37%) in r²SCAN+rVV10, 0.18 (21%) in optB88-vdW and 0.27 (30%) in RPBE. These are too few for a pass.", "A lower arrangement may exist. A fragment that is no step's reactant has seldom had such a start.", "Of 161 random states and tops on covered faces, a search twice as long from another seed found one lower by over 0.1 eV for 29 (18%), by 1.12 eV at most, and only a higher one for 25. It found one for 1 of the 2 that had none.", "In 14 random cases with no spin in the narrower cells, VASP's r²SCAN+rVV10 gave the saddles' heights over their two ends within 0.008 eV of this program's on average (1.0% of their mean size), and 0.04 eV at worst."], "outcome": "The top is a saddle that was converged on DFT's forces, with a negative curvature along its mode. DFT relaxations from its two sides gave the structures before and after it. Those could stop at 0.05 eV/Å, so either may be a shelf and no true minimum.", "top_above_the_reactants_eV": {"covered": {"rev-vdW-DF2": 1.13, "r²SCAN+rVV10": 1.19, "optB88-vdW": 1.12, "RPBE": 1.15, "range": "0.07 eV, 6% of their mean size (0.07 eV without RPBE)"}, "clean": {"rev-vdW-DF2": 0.89, "r²SCAN+rVV10": 0.94, "optB88-vdW": 0.9, "RPBE": 0.93}}, "top_above_the_free_molecule_eV": {"covered": {"rev-vdW-DF2": -0.63, "r²SCAN+rVV10": -0.84, "optB88-vdW": -0.38, "RPBE": 0.6, "range": "1.44 eV, 235% of their mean size (0.46 eV without RPBE)", "signs": "differ, but only by RPBE's"}, "clean": {"rev-vdW-DF2": -1.28, "r²SCAN+rVV10": -1.46, "optB88-vdW": -1.13, "RPBE": -0.49}}, "top_above_the_products_eV": {"covered": {"rev-vdW-DF2": 0.93, "r²SCAN+rVV10": 1.07, "optB88-vdW": 0.99, "RPBE": 1.14, "range": "0.21 eV, 20% of their mean size (0.14 eV without RPBE)"}, "clean": {"rev-vdW-DF2": 1.22, "r²SCAN+rVV10": 1.34, "optB88-vdW": 1.19, "RPBE": 1.28}}, "reaction_energy_eV": {"covered": {"rev-vdW-DF2": 0.2, "r²SCAN+rVV10": 0.12, "optB88-vdW": 0.14, "RPBE": 0.0, "range": "0.20 eV, 174% of their mean size (0.08 eV without RPBE)", "signs": "too near zero to tell"}, "clean": {"rev-vdW-DF2": -0.33, "r²SCAN+rVV10": -0.4, "optB88-vdW": -0.28, "RPBE": -0.35}}, "rise_of_the_top_from_the_clean_face_eV": {"rev-vdW-DF2": 0.64, "r²SCAN+rVV10": 0.62, "optB88-vdW": 0.75, "RPBE": 1.09, "range": "0.47 eV, 61% of their mean size (0.13 eV without RPBE)", "signs": "agree"}, "rates": {"about": "By transition-state theory, at kT/h over the highest in free energy of the top and the two sides, with no tunnelling, diffusion or count of equivalent paths. Where two fragments meet, a constant is per site, and is to be multiplied by both coverages. The adsorbate's atoms vibrate harmonically on a rigid slab, with imaginary modes and those under 50 cm⁻¹ raised to that, which understates the entropy of what is loosely bound. They leave out the layer's own vibrations and the entropy of its arrangements.", "°C": [200, 300, 400], "forward": {"rev-vdW-DF2_zero_point_change_to_the_top_eV": -0.04, "rev-vdW-DF2_prefactor_over_the_top_at_300_°C_per_s": "4.0e+12", "log10_rate_constant_per_s": {"rev-vdW-DF2": [0.9, 3.0, 4.4], "r²SCAN+rVV10": [0.2, 2.4, 4.0], "optB88-vdW": [1.0, 3.0, 4.5], "RPBE": [0.7, 2.8, 4.3], "range": [0.8, 0.6, 0.5], "range_without_RPBE": [0.8, 0.6, 0.5]}}, "backward": {"rev-vdW-DF2_zero_point_change_to_the_top_eV": -0.02, "rev-vdW-DF2_prefactor_over_the_top_at_300_°C_per_s": "4.7e+12", "log10_rate_constant_per_s": {"rev-vdW-DF2": [3.0, 4.7, 5.9], "r²SCAN+rVV10": [1.5, 3.5, 4.9], "optB88-vdW": [2.4, 4.2, 5.5], "RPBE": [0.7, 2.8, 4.3], "range": [2.3, 1.9, 1.6], "range_without_RPBE": [1.5, 1.2, 1.0]}}, "from_the_gas": {"about": "Of an ideal gas that is trapped at every collision, and then either leaves or takes this step, on 15 sites a nm². It assumes a free way to where the path begins, which may be a ready hole in the layer, so the real chance may be orders of magnitude lower.", "collisions_per_site_and_s_at_10_Pa": [15000.0, 14000.0, 13000.0], "log10_chance_per_collision_if_the_way_in_is_free": {"rev-vdW-DF2": [0.0, 0.0, -0.1], "r²SCAN+rVV10": [0.0, 0.0, 0.0], "optB88-vdW": [-0.4, -0.9, -1.3], "RPBE": [-10.6, -9.4, -8.6], "range": [10.6, 9.4, 8.6], "range_without_RPBE": [0.4, 0.9, 1.3]}}}, "in_rev-vdW-DF2": {"apart": {"CO*": "C to 3 Ru; O to 2 Ru", "C*": "C to 5 Ru", "O*": "O to 2 Ru"}, "along_the_path": {"before": {"eV_against_the_top_on_the_structures_mesh": -1.13, "parting_C1–O2_Å": 1.29, "bonded": "C to 3 Ru; O to 2 Ru"}, "top": {"eV_against_the_top_on_the_structures_mesh": 0.0, "parting_C1–O2_Å": 2.0, "bonded": "C to 3 Ru; O to 2 Ru"}, "after": {"eV_against_the_top_on_the_structures_mesh": -0.32, "parting_C1–O2_Å": 2.95, "bonded": "C to 3 Ru; O to 2 Ru"}}, "at_the_top": {"bonds_to_the_slab_Å": {"C1–Ru(s)": [1.93, 1.96, 1.96], "O2–Ru(s)": [1.95, 1.98]}, "bader_charge_e": -1.14, "bader_charges_e": {"C1": -0.42, "O2": -0.72}, "work_function_eV": {"the_layer_alone": 6.73, "with_it": 6.65}, "wavenumbers_cm-1": "313i 346 417 495 521 559", "to_the_nearest_spectators_Å": ["O2–C(l) 3.17", "C1–C(l) 3.25", "O2–C(l) 3.29"], "structure_Å": "C1 0.00 0.00 -0.28; O2 1.59 0.18 0.93; Ru(s) 0.25 1.44 -1.58; Ru(s) 0.55 -1.36 -1.58; Ru(s) -1.86 -0.20 -0.77; Ru(s) 2.42 1.58 -0.14; Ru(s) 2.72 -1.05 -0.14; C(l) 2.51 -2.79 1.55; C(l) -1.57 2.52 1.04; C(l) 1.81 3.40 1.61"}}, "doubts": ["The barrier to getting through the layer from the gas has no estimate here, and may be what limits this step."], "run_times": ["a search for a fragment's layers with the learned potential PET-MAD (136 atoms): 5,752 s on 16 vCPUs (AMD EPYC).", "anneals by molecular dynamics, and relaxations with a learned potential, and not DFT (104 atoms): 30 s on one shared H100.", "relaxations with a learned potential, and not DFT (104 atoms): 5 s on one shared H100.", "rev-vdW-DF2 relaxation of a slab in our DFT code, 5 runs (104 atoms): 330 to 638 s each on 16 vCPUs (AMD EPYC, Intel Xeon).", "rev-vdW-DF2 single point on a slab in our DFT code, with a search for lower electronic states, 4 runs (104 to 106 atoms): 49 to 817 s each on 16 vCPUs (AMD EPYC).", "a search for a fragment's poses with the learned potential PET-MAD (82 atoms): 158 s on 16 vCPUs (AMD EPYC).", "a search for a step's saddles with the learned potential PET-MAD, 2 runs (82 to 106 atoms): 488 to 2,572 s each on 16 vCPUs (AMD EPYC).", "a search for a fragment's poses among spectators with the learned potential PET-MAD (106 atoms): 349 s on 16 vCPUs (AMD EPYC).", "rev-vdW-DF2 search for a saddle and its ends in our DFT code, with the learned potential PET-MAD choosing the steps, 2 runs (106 atoms): 651 to 1,046 s each on 16 vCPUs (AMD EPYC).", "r²SCAN+rVV10 single point on a slab in our DFT code, with a search for lower electronic states, 2 runs (104 to 106 atoms): 212 to 620 s each on 16 vCPUs (AMD EPYC).", "optB88-vdW single point on a slab in our DFT code, with a search for lower electronic states, 2 runs (104 to 106 atoms): 63 to 87 s each on 16 vCPUs (AMD EPYC, Intel Xeon).", "RPBE single point on a slab in our DFT code, with a search for lower electronic states, 2 runs (104 to 106 atoms): 60 to 151 s each on 16 vCPUs (AMD EPYC).", "rev-vdW-DF2 force constants of an adsorbate by finite differences in our DFT code (106 atoms): 357 s on 16 vCPUs (Intel Xeon)."]}